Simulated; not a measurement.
{"formula": "PH4At", "space_group": "P4/nmm", "property": "refractive index and optical absorption", "method": {"name": "r²SCAN with spin–orbit coupling, by independent particles, with the shift that would give HSE06's gap without the coupling, and without excitons, local fields or phonons", "program": "dft", "known_error": "In our tests it missed 15 measured gaps of compounds of Tl, Pb or Bi by 0.4 eV on average, mostly too low, and eight refractive indices were 4% too high."}, "notes": ["Each transition is smeared by 0.1 eV, which limits how well an onset is placed.", "The onsets rest on HSE06's gap, which is too narrow in such crystals, and leave out excitons, which lower a real edge and so take back much of that error, or reverse it. In our two tests, that gap lay 0.3 and 0.4 eV above the measured edge of absorption.", "The remaining notes are on the crystal's structure and ground state.", "Nearly all the compounds of At from which the hull is built are copies of like elements' compounds, so a missing competing phase is likelier than usual.", "Spin–orbit coupling, left out unless a result names it, is strong in At. In our r²SCAN tests it raised four astatides' formation energies by 0.2 eV per At atom, lowered KAtF₄'s by as much, and narrowed the astatides' gaps by up to 0.9 eV.", "In a crystal of molecules, the gap in r²SCAN+rVV10 was typically 35 to 45% narrower than by G₀W₀ in our tests.", "With spin–orbit coupling a gap in r²SCAN+rVV10 is usually too narrow, so it needn't be nearer the real one than the gap without."], "structure": {"origin_choice": 2, "cell": {"a": 6.363, "c": 4.714}, "sites": [["P", "2a", 0.75, 0.25, 0], ["H", "8i", 0.25, 0.5704, 0.1749], ["At", "2c", 0.25, 0.25, 0.6061]], "relaxed_in": "r²SCAN+rVV10", "starting_structure": "a guess, made by putting other elements into another crystal's structure, with its cell estimated from like compounds, by learned potentials and a fit to DFT's volumes"}, "values": {"refractive_index_at_long_wavelengths": 2.22, "electronic_permittivity": 4.91, "refractive_index_at_589_nm": 2.36, "refractive_index_at_589_nm_by_polarisation": {"across c": 2.35, "along c": 2.4}, "birefringence_at_long_wavelengths": 0.043, "birefringence_at_589_nm": 0.052, "abbe_number": 11, "onset_of_direct_absorption_at_1_per_μm_eV": 3.36, "onset_above_band_gap_eV": 0.06, "onset_of_direct_absorption_at_10_per_μm_eV": 3.71, "direct_absorption_at_589_nm_per_μm": 0, "efficiency_of_an_ideal_solar_cell_0.5_μm_thick_by_direct_absorption_percent": 1.9}, "ground_state": {"method": "r²SCAN+rVV10", "program": "dft", "energy_above_hull_meV_per_atom": 0, "magnetic_order": "none"}, "notes_on_the_results": {"notes": ["Every transition is moved up by 0.42 eV, which without the coupling would make the least direct gap 4.12 eV, as in HSE06. The coupling narrows r²SCAN's least direct gap by 0.80 eV, to 2.90 eV, which the shift makes 3.32 eV. It narrows r²SCAN's band gap by 0.81 eV, and the same change turns the 4.11 eV in HSE06 into 3.30 eV.", "The polarisations' onsets lie close together: their spread, from where one reaches 1 per μm to where all do, is 0.03 eV.", "Up to 10 eV, the mean ε₂, smoothed by 0.1 eV, has peaks of 12 at 4.5 eV and 3.2 at 7.4 eV.", "Without the coupling, by the same functional and shift, absorption would reach 1 per μm at 4.12 eV, which is 0.01 eV above its band gap of 4.11 eV; the index at 589 nm would be 2.26; the Abbe number would be 14.6; a film's efficiency would be 0.0%."]}, "run_times": {"this_property": ["r²SCAN single point, 2 runs (12 atoms): 5 s (48 k-points) and 6 s (200 k-points) on 4 vCPUs (Intel Xeon).", "r²SCAN single point with band energies, 3 runs (12 atoms, 48 k-points): from 5 s (bands at 5 k-points) to 13 s (bands at 60 k-points) on 4 vCPUs (Intel Xeon), summing to 27 s.", "HSE06 single point with band energies (12 atoms, 36 k-points, bands at 6 k-points): 11 s on 16 vCPUs (Intel Xeon).", "r²SCAN+SOC single point with band energies (12 atoms, 48 k-points, with a search for the band edges over many further k-points): 69 s on 16 vCPUs (Intel Xeon).", "r²SCAN+SOC single point with independent-particle optics (12 atoms, 108 k-points, 13,500-point k-mesh for the optics, 80 empty bands): 18 min on 32 vCPUs (Intel Xeon).", "r²SCAN single point with independent-particle optics (12 atoms, 108 k-points, 13,500-point k-mesh for the optics, 40 empty bands): 2.5 min on 16 vCPUs (Intel Xeon).", "r²SCAN single point with independent-particle optics (12 atoms, 96 k-points, 40 empty bands, k·p interpolation between the k-points): 1.9 min on 4 vCPUs (Intel Xeon).", "Together these used 11 vCPU-hours."]}}